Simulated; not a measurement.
{"material": "PtGe₂ on ZnO(0001)", "family": "contacts to zinc oxide and gallium oxide", "design": {"semiconductor": "ZnO", "face": "(0001)", "contact": "PtGe2"}, "name": "PtGe₂ on ZnO(0001)", "semiconductor": "ZnO", "semiconductor_face": "(0001)", "contact": "PtGe2", "contact_structure": "CaCl₂ type", "contact_space_group": "Pnnm", "spin": "none, so any magnetic order is left out", "terminating_element": null, "segregated_element": null, "method": "Periodic cells of alternating semiconductor and contact, each with two interfaces and its own orientation of the contact, which takes the strain. The learned potential PET-MAD chose each cell's endings and arrangement. Our DFT code then relaxed all but the semiconductor's middle in r²SCAN (PAW, 480 eV). A barrier joins r²SCAN's Fermi level to the bulk's HSE06 band edges through the electrostatic potential in that middle, with spin–orbit coupling in the valence edge. It is the named face's, and the interface energy is the mean of that face's and the opposite one's. The interface energy is against the bulk semiconductor and the strained contact, whose strain energy is the learned potential's, at the chemical potentials given, which are in the middle of any range that is left free, and against the pure element for any added atoms. That with no reservoir has each cell at the potentials that favour it least, of those that the two crystals allow. A relaxation has settled once its forces are under 0.12 eV/Å and the next step promises under 0.03 eV, or once they are under 0.35 eV/Å and two steps have gained under 0.03 eV.", "check_against_measurements": {"summary": "This method failed its comparison with measurements on such contacts. Against published electron barriers of 28 contacts on ZnO and β-Ga₂O₃, it was 0.57 eV off (root mean square), and 0.28 eV too low on average. The difference between two contacts was 0.75 eV off, which is worse than the 0.25 eV of predicting none, as it makes barriers vary with the metal far more than measured ones do. Compounds and interface energies are unchecked. That comparison came before the search was made to favour stoichiometric faces, and a rerun of most of its cases was still worse than predicting none. The calculated gaps of ZnO and β-Ga₂O₃ are only 2.50 and 4.19 eV, against a measured 3.35 (as quoted in Allen's thesis, University of Canterbury, 2008) and 4.88 (as quoted by Mock et al., Physical Review B 96, 245205, 2017), so hole barriers are probably too low. So these values are this method's, and aren't known to be a real contact's.", "properties": {}}, "notes": ["with one cell, the barrier is that of the arrangement found, and another search could give a different one", "on this polar face the barrier is rough, as the potential's slope in the semiconductor's middle is followed in a straight line to the face", "every interface is clean and at 0 K; the search lets the outer 3 to 4 Å of each crystal mix, which for a reactive metal can take up most or all of the contact, as that may be only 11 Å thick", "the search is short and can miss the lowest arrangement, and the barriers have no image lowering or band bending", "the k-mesh is shifted to leave out the zone's centre, so states at a band's very edge aren't sampled; a negative barrier means that the Fermi level lies in the band, and its size is rough", "VASP supplied the band edges' small steps from the k-mesh to the true extrema, and the spin–orbit shift", "in choosing the cells, any more or less O than a stoichiometric face has was priced at whichever end of the semiconductor's range of chemical potentials favours it least", "the search could add or remove outer atoms, so the element that meets the contact needn't be the one that usually ends this face"], "caution": "Some of these results are doubtful; see the notes after them.", "electron_barrier_eV": 0.14, "hole_barrier_eV": 2.36, "hse06_band_gap_eV": 2.5, "interface_energy_J_per_m2": 1.03, "interface_energy_with_no_reservoir_J_per_m2": 1.25, "values_are": "means over the cells", "cells_without_a_result": 0, "barrier_standard_error_eV": 0.27, "barrier_standard_error_is": "from the 0.27 eV by which such a contact's cells usually scatter", "chemical_potentials_against_the_elements_eV": {"Zn": -1.64, "O": -1.64, "Pt": -0.49, "Ge": -0.24}, "cells": [{"contact_face": "(001)", "contact_strains_percent": [4.1, -2.6], "area_angstrom2": 36.3, "formula": "Ge18O36Pt11Zn36", "electron_barrier_eV": 0.14, "hole_barrier_eV": 2.36, "interface_energy_J_per_m2": 1.03, "rough_electron_barrier_at_the_opposite_face_eV": 0.05, "k_mesh": [6, 4, 1], "largest_force_eV_per_angstrom": 0.049, "relaxation_settled": true, "thickest_mixed_layer_angstrom": 0.0, "contact_atoms": 29, "contact_atoms_over_3.6_angstrom_from_the_semiconductors": 21, "structure_from_the_learned_potential": {"lattice_angstrom": [[0.0, 5.61, 0.0], [-6.478, 0.0, 0.0], [-2.414, -1.153, 38.267]], "species": ["Pt", "Ge", "Ge", "Ge", "Ge", "Pt", "Pt", "Pt", "Pt", "Ge", "Ge", "O", "O", "O", "O", "Zn", "Zn", "Zn", "Zn", "O", "O", "O", "O", "Zn", "Zn", "Zn", "Zn", "O", "O", "O", "O", "Zn", "Zn", "Zn", "Zn", "O", "O", "O", "O", "Zn", "Zn", "Zn", "Zn", "O", "O", "O", "O", "Zn", "Zn", "Zn", "Zn", "O", "O", "O", "O", "Zn", "Zn", "Zn", "Zn", "O", "O", "O", "O", "Zn", "Zn", "Zn", "Zn", "O", "O", "O", "O", "Zn", "Zn", "Zn", "Zn", "O", "O", "O", "O", "Zn", "Zn", "Zn", "Zn", "Pt", "Ge", "Ge", "Ge", "Ge", "Pt", "Ge", "Ge", "Pt", "Ge", "Pt", "Ge", "Ge", "Ge", "Pt", "Ge", "Pt", "Ge"], "cartesian_positions_angstrom": [[-2.466, 2.138, -16.559], [-0.116, 1.133, -16.558], [-4.792, 3.16, -16.388], [-1.378, 3.531, -14.711], [-3.532, 0.861, -14.671], [-5.51, 4.642, -14.405], [-5.88, 1.829, -14.199], [-2.7, 4.811, -13.057], [-2.194, 2.014, -12.917], [-0.466, 0.178, -12.698], [-4.428, 3.028, -12.669], [-0.028, 0.039, -10.862], [-4.832, 2.875, -10.829], [-3.277, 5.587, -10.698], [-1.57, 2.792, -10.629], [-3.17, 1.822, -10.138], [-1.688, 4.639, -10.123], [-6.44, 1.918, -10.108], [-4.884, 4.746, -10.097], [-6.444, 1.859, -8.157], [-4.884, 4.673, -8.154], [-3.245, 1.872, -8.161], [-1.614, 4.685, -8.15], [-1.611, 2.801, -7.535], [-3.245, 5.611, -7.518], [-4.842, 2.806, -7.491], [-0.014, 5.611, -7.482], [-3.241, 0.0, -5.55], [-4.855, 2.808, -5.533], [-0.003, 0.003, -5.526], [-1.616, 2.804, -5.561], [-4.857, 4.678, -4.895], [-0.002, 1.876, -4.897], [-1.626, 4.668, -4.901], [-3.232, 1.868, -4.901], [-4.858, 4.675, -2.929], [0.0, 1.87, -2.929], [-1.619, 4.675, -2.929], [-3.239, 1.87, -2.929], [-3.239, 0.0, -2.296], [-4.858, 2.805, -2.296], [0.0, 0.0, -2.296], [-1.619, 2.805, -2.296], [-3.239, 0.0, -0.316], [-4.858, 2.805, -0.316], [0.0, 0.0, -0.316], [-1.619, 2.805, -0.316], [-4.858, 4.675, 0.316], [0.0, 1.87, 0.316], [-1.619, 4.675, 0.316], [-3.239, 1.87, 0.316], [-4.858, 4.675, 2.296], [0.0, 1.87, 2.296], [-1.619, 4.675, 2.296], [-3.239, 1.87, 2.296], [-3.239, 0.0, 2.929], [-4.858, 2.805, 2.929], [0.0, 0.0, 2.929], [-1.619, 2.805, 2.929], [-3.231, 0.003, 4.914], [-4.86, 2.798, 4.911], [-0.009, 0.008, 4.916], [-1.616, 2.8, 4.913], [-4.861, 4.673, 5.494], [-0.001, 1.874, 5.546], [-1.619, 4.663, 5.528], [-3.238, 1.874, 5.529], [-4.863, 4.68, 7.474], [-6.471, 1.879, 7.548], [-1.62, 4.638, 7.52], [-3.242, 1.884, 7.523], [-1.625, 2.777, 8.177], [-3.246, 5.606, 8.067], [-6.478, -0.014, 8.084], [-4.849, 2.839, 8.139], [-6.509, -0.033, 10.065], [-3.225, 5.597, 10.032], [-1.628, 2.729, 10.22], [-4.839, 2.929, 10.138], [-1.631, 4.632, 10.646], [-3.326, 1.829, 10.808], [-6.371, 1.827, 10.721], [-4.865, 4.786, 10.856], [-4.848, 0.924, 12.903], [-2.544, 5.657, 12.992], [-0.731, 1.761, 13.139], [-5.739, 4.644, 14.225], [-3.981, 2.829, 14.231], [-1.624, 3.745, 14.294], [-0.77, 1.863, 15.876], [-2.512, 5.651, 15.803], [-4.878, 0.956, 15.838], [-4.006, 2.861, 17.274], [-1.638, 3.772, 17.298], [-5.746, 4.67, 17.286], [-2.505, 5.654, 18.775], [-0.768, 1.878, 18.823], [-4.876, 0.963, 18.775], [-4.007, 2.861, 20.279], [-1.639, 3.77, 20.275], [-5.748, 4.701, 20.303]]}, "structure_relaxed_in_r2scan": {"lattice_angstrom": [[0.0, 5.61, 0.0], [-6.478, 0.0, 0.0], [-2.516, -1.071, 38.076]], "species": ["Pt", "Ge", "Ge", "Ge", "Ge", "Pt", "Pt", "Pt", "Pt", "Ge", "Ge", "O", "O", "O", "O", "Zn", "Zn", "Zn", "Zn", "O", "O", "O", "O", "Zn", "Zn", "Zn", "Zn", "O", "O", "O", "O", "Zn", "Zn", "Zn", "Zn", "O", "O", "O", "O", "Zn", "Zn", "Zn", "Zn", "O", "O", "O", "O", "Zn", "Zn", "Zn", "Zn", "O", "O", "O", "O", "Zn", "Zn", "Zn", "Zn", "O", "O", "O", "O", "Zn", "Zn", "Zn", "Zn", "O", "O", "O", "O", "Zn", "Zn", "Zn", "Zn", "O", "O", "O", "O", "Zn", "Zn", "Zn", "Zn", "Pt", "Ge", "Ge", "Ge", "Ge", "Pt", "Ge", "Ge", "Pt", "Ge", "Pt", "Ge", "Ge", "Ge", "Pt", "Ge", "Pt", "Ge"], "cartesian_positions_angstrom": [[-2.375, 2.06, -16.414], [-0.005, 1.102, -16.551], [-4.7, 3.127, -16.227], [-1.369, 3.663, -14.676], [-3.542, 0.718, -14.68], [-5.458, 4.676, -14.33], [-5.978, 1.869, -14.17], [-2.69, 4.832, -12.944], [-2.234, 2.002, -12.982], [-0.461, 0.163, -12.657], [-4.417, 3.017, -12.683], [-0.043, 0.052, -10.829], [-4.844, 2.875, -10.859], [-3.293, 5.573, -10.669], [-1.576, 2.804, -10.547], [-3.174, 1.824, -10.16], [-1.695, 4.648, -10.092], [-6.442, 1.928, -10.106], [-4.903, 4.732, -10.097], [-6.439, 1.861, -8.142], [-4.897, 4.67, -8.146], [-3.261, 1.873, -8.161], [-1.623, 4.698, -8.11], [-1.617, 2.798, -7.562], [-3.262, 5.618, -7.523], [-4.844, 2.81, -7.485], [-0.016, 5.619, -7.474], [-3.247, 0.0, -5.543], [-4.856, 2.809, -5.519], [-0.006, 0.003, -5.511], [-1.62, 2.802, -5.566], [-4.86, 4.681, -4.898], [-0.007, 1.88, -4.903], [-1.631, 4.666, -4.912], [-3.23, 1.869, -4.908], [-4.858, 4.675, -2.929], [0.0, 1.87, -2.929], [-1.619, 4.675, -2.929], [-3.239, 1.87, -2.929], [-3.239, 0.0, -2.296], [-4.858, 2.805, -2.296], [0.0, 0.0, -2.296], [-1.619, 2.805, -2.296], [-3.239, 0.0, -0.316], [-4.858, 2.805, -0.316], [0.0, 0.0, -0.316], [-1.619, 2.805, -0.316], [-4.858, 4.675, 0.316], [0.0, 1.87, 0.316], [-1.619, 4.675, 0.316], [-3.239, 1.87, 0.316], [-4.858, 4.675, 2.296], [0.0, 1.87, 2.296], [-1.619, 4.675, 2.296], [-3.239, 1.87, 2.296], [-3.239, 0.0, 2.929], [-4.858, 2.805, 2.929], [0.0, 0.0, 2.929], [-1.619, 2.805, 2.929], [-3.235, 0.001, 4.909], [-4.865, 2.795, 4.901], [-0.013, 0.006, 4.908], [-1.618, 2.797, 4.906], [-4.866, 4.671, 5.501], [-0.002, 1.873, 5.56], [-1.621, 4.66, 5.542], [-3.241, 1.876, 5.539], [-4.873, 4.675, 7.466], [-6.471, 1.878, 7.546], [-1.626, 4.63, 7.524], [-3.252, 1.888, 7.518], [-1.628, 2.762, 8.204], [-3.258, 5.607, 8.075], [-6.479, -0.014, 8.111], [-4.854, 2.844, 8.182], [-6.527, -0.029, 10.077], [-3.249, 5.608, 10.027], [-1.632, 2.716, 10.228], [-4.849, 2.943, 10.163], [-1.66, 4.632, 10.59], [-3.337, 1.832, 10.86], [-6.365, 1.832, 10.8], [-4.878, 4.808, 10.92], [-4.836, 0.931, 12.91], [-2.527, 5.643, 12.997], [-0.715, 1.721, 13.216], [-5.718, 4.63, 14.208], [-3.986, 2.862, 14.27], [-1.62, 3.762, 14.365], [-0.752, 1.838, 15.88], [-2.502, 5.676, 15.824], [-4.853, 0.973, 15.839], [-3.997, 2.876, 17.265], [-1.608, 3.769, 17.272], [-5.695, 4.655, 17.22], [-2.463, 5.682, 18.72], [-0.729, 1.862, 18.806], [-4.842, 0.956, 18.754], [-3.985, 2.881, 20.255], [-1.598, 3.768, 20.169], [-5.708, 4.685, 20.246]]}}], "notes_on_the_results": {"notes": ["at electron barriers under 0.37 eV the Fermi level is inside r²SCAN's own conduction band, whose electrons may hold the barrier up", "the search could add or remove atoms at the chemical potentials given, as if from a reservoir, and the interface energy includes what that gained; had the two crystals been their only source, with pure elements left over, the same cells would give 1.25 J/m², or less if those elements reacted in turn"]}, "run_times": ["structure search with the learned potential PET-MAD, 4 runs (101 to 182 atoms): 510 to 1,041 s each on 16 vCPUs (AMD EPYC).", "r²SCAN relaxation in our DFT code (101 atoms): 110 s on 16 vCPUs (Intel Xeon).", "r²SCAN single point in our DFT code (101 atoms): 444 s on 16 vCPUs (Intel Xeon)."]}